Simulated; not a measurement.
{"formula": "C15H14O3", "space_group": "Pc", "property": "band gap under pressure", "method": {"name": "r²SCAN+rVV10, from cells of slightly less and more volume with the shape and atoms relaxed, at 0 K", "program": "dft", "known_error": "In our tests of r²SCAN on nine mostly stiff crystals without moments, the gap's dE/d ln V was on average 1.0 eV from the measured one and its dE/dP 7 meV per GPa, though a soft crystal's error per GPa can be many times that."}, "notes": ["Its molecules, chains or layers are only weakly bound to one another, so the modulus, and any slope per GPa, is rough.", "The remaining notes are on the crystal's structure and ground state.", "In a crystal of molecules, the gap in r²SCAN+rVV10 was typically 35 to 45% narrower than by G₀W₀ in our tests."], "values": {"gap_slope_with_pressure_meV_per_GPa": null, "gap_slope_with_log_volume_eV": null, "least_direct_gap_slope_with_log_volume_eV": 1.76, "hydrostatic_bulk_modulus_GPa": 13.0}, "structure": {"cell": {"a": 13.013, "b": 6.676, "c": 6.493, "beta": 96.75}, "sites": [["C", "2a", 0, 0.168, 0], ["C", "2a", 0.0524, 0.3105, 0.6905], ["C", "2a", 0.08, 0.2371, 0.8914], ["C", "2a", 0.1891, 0.2373, 0.9855], ["C", "2a", 0.2095, 0.287, 0.1984], ["C", "2a", 0.2658, 0.1975, 0.8607], ["C", "2a", 0.3009, 0.3096, 0.3231], ["C", "2a", 0.3739, 0.2036, 0.9019], ["C", "2a", 0.4076, 0.2856, 0.2902], ["C", "2a", 0.4376, 0.2424, 0.0829], ["C", "2a", 0.5875, 0.2056, 0.9055], ["C", "2a", 0.7399, 0.3145, 0.4332], ["C", "2a", 0.8726, 0.2416, 0.7085], ["C", "2a", 0.8984, 0.1678, 0.9096], ["C", "2a", 0.9505, 0.3158, 0.5989], ["H", "2a", 0.0175, 0.1077, 0.1553], ["H", "2a", 0.1121, 0.3692, 0.6041], ["H", "2a", 0.141, 0.3166, 0.2743], ["H", "2a", 0.2384, 0.1541, 0.7026], ["H", "2a", 0.295, 0.3557, 0.4817], ["H", "2a", 0.4134, 0.1743, 0.7668], ["H", "2a", 0.5637, 0.3193, 0.789], ["H", "2a", 0.5687, 0.0559, 0.8441], ["H", "2a", 0.6559, 0.304, 0.4094], ["H", "2a", 0.67, 0.216, 0.9536], ["H", "2a", 0.7642, 0.4709, 0.4258], ["H", "2a", 0.7737, 0.2283, 0.3143], ["H", "2a", 0.8374, 0.1082, 0.9921], ["H", "2a", 0.9331, 0.3761, 0.4439], ["O", "2a", 0.4765, 0.3039, 0.4389], ["O", "2a", 0.5402, 0.2397, 0.0907], ["O", "2a", 0.7711, 0.2326, 0.6342]], "relaxed_in": "r²SCAN+rVV10", "starting_structure": "a measured one from the Crystallography Open Database"}, "ground_state": {"method": "r²SCAN+rVV10", "program": "dft", "energy_above_hull_meV_per_atom": 237, "band_gap_eV": 2.42, "magnetic_order": "none"}, "notes_on_the_results": {"notes": ["With 2% less and more volume (steps of 0.02 in ln V), and the shape and atoms relaxed, the pressure changes by +0.28 and −0.24 GPa, which is a bulk modulus of 13.0 GPa. Each 1% of volume changes a by 0.18%, b by 0.56% and c by 0.28%, and the angles too.", "The r²SCAN+rVV10 gap changes by −25 meV when squeezed and by +16 meV when stretched. Those make no single slope, as the bottom of the conduction bands moves to another k-point when squeezed. The squeezed side alone gives a dE/d ln V of 1.23 eV and the stretched side 0.81, and neither counts as a result.", "The least direct gap changes by −38 meV when squeezed and by +33 meV when stretched, so its dE/d ln V is 1.76 eV and its dE/dP is −135.3 meV per GPa.", "The remaining notes are on the crystal's structure and ground state.", "Its volume ends 7% smaller than in the measured structure from which it began. The calculation leaves out thermal and zero-point expansion."]}, "run_times": {"this_property": ["r²SCAN+rVV10 relaxation in a fixed cell, 9 runs (64 atoms, 72 k-points): from 42 s (1 step) to 2.7 min (8 steps) on 16 vCPUs (Intel Xeon), summing to 16 min.", "r²SCAN+rVV10 single point with band energies, 3 runs (64 atoms, 18 k-points): from 23 s (bands at 47 k-points) to 37 s (bands at 40 k-points) on 16 vCPUs (Intel Xeon), summing to 96 s.", "Together these used 4.7 vCPU-hours."]}}